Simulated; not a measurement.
{"title": "Diffusion of Ge through ZrB₂, by Zr vacancies", "series": ["Ge in conducting borides, oxides and phosphides, on a metal's site", "Guests in ZrB₂, on the Zr site"], "method": "Plane-wave PAW DFT in our DFT code, in a neutral periodic cell of the ideal crystal, of fixed size, at 0 K, with no zero-point energy or spin–orbit coupling. The learned potential PET-OMat-S 1.0 proposed starting structures, and gives none of the values. r²SCAN relaxed them with quicker settings: a 2×2×2 k-mesh, a smearing of 0.2 eV, coarser grids, larger cores for a host's late metals, and plane waves that fade out around 390 eV. r²SCAN's energies are single points at those structures, on a 5×5×5 mesh (interpolated from a coarser one) with that cutoff at 390 eV and a search for lower electronic and magnetic states, and are extrapolated from a smearing of 0.1 eV to none. PBEsol, RPBE and optB86b-vdW gave single points on the coarse mesh, with spin only where r²SCAN has moments and with those structures stretched to each one's own lattice, and take r²SCAN's correction for the mesh.", "search": "The potential found 20 forms and tried 125 paths between them. r²SCAN then made 22 relaxations, screened the saddles that could matter by single points, and made 12 climbing-image elastic bands, from bent starts. No saddle's vibrations were calculated. The search allows one vacancy, within 5.8 Å of the guest, and at most one host atom on a wrong site, so it leaves out clusters of vacancies. This is diffusion through the perfect lattice, while in a real film grain boundaries are often much faster.", "definitions": "The migration barrier is the highest saddle of the lowest path found on which the guest can travel without end, over the defect's lowest form. The pair has to travel as a whole, so the vacancy must also get round the guest, or leave it and come back. A binding energy is positive where the two attract. The activation energies are the highest saddle over the lone guest on its site, with and without the cost of making the vacancy, and hold at low temperature while few guests are paired. But where a vacancy costs less than the binding energy, most guests on these sites are paired in equilibrium, so the one with equilibrium vacancies counts from the pair, and equals the migration barrier. Clusters aren't allowed for. A guest that prefers another sort of site has to pay that difference too. A removed host atom goes to a reservoir at either of two limits. Each is where the host meets that pure element (hexagonal close-packed Zr; α-rhombohedral B) or, if that comes first, where the other element's vacancies cost nothing. Each method has its own limits, which are named as in r²SCAN. These are outer bounds, which ignore antisites, the host's other compounds and any that the guest would form. A relaxation volume is by how much the defect would swell the crystal at a fixed shape (which the bulk modulus also assumes), and directions are on the conventional cell's three axes.", "known_errors": "Against measurements, the main method's activation energies with equilibrium vacancies, taken at a pure element's chemical potential or midway between the two and not at these records' narrower limits, were 51% off on average (2.25 eV, and at worst 101% too high, for Mo in MoSi₂) for 10 cases in TiC, ZrC, NbC, NiAl, MoSi₂, TiSi₂, CoSi₂ and TiN, and 9 were too high. That misses our mark for the values. The other functionals erred alike. The cell's size and the search's limits explain a part. The rest, which wasn't tested, is probably that real samples are off stoichiometry, and diffuse by clusters of defects or along boundaries. So diffusion in a real film may be many decades faster. The barrier wasn't checked apart from the other terms. In tests, a final mesh 1.6 times as dense moved 9 barriers by 0.01 eV on average (0.4% of their size, and 0.03 eV at most), and 21 vacancies' formation energies by 0.03 eV on average (1.4% of their size, and 0.13 eV at most). Cells of twice the size moved 14 barriers by 0.09 eV on average (3.0% of their size, and 0.39 eV at most), and 12 vacancies' formation energies by 0.07 eV on average (2.3% of their size, and 0.29 eV at most). VASP in our DFT code's place moved 7 barriers by 0.01 eV on average (0.3% of their size, and 0.02 eV at most), and 4 vacancies' formation energies by 0.01 eV on average (0.3% of their size, and 0.02 eV at most). The search can miss a lower path or form. Of 53 routes that a test searched again, twice as hard and with other potentials, 4 ended with a saddle or a resting form over 0.1 eV lower, and 2 with one that much higher, by up to 23% of the barrier. Binding energies are less sure in proportion. The denser mesh moved 7 of them by 0.03 eV on average (9% of their size, and 0.06 eV at most), and the larger cells moved 10 by 0.04 eV (10%, and 0.14 eV at most).", "host": {"name": "ZrB₂", "structure": "AlB₂ type", "space_group": "P6/mmm (191)", "r²SCAN lattice constants, Å": [3.168, 3.168, 3.551], "r²SCAN bulk modulus, GPa": 243, "supercell": "192 sites, at least 12.67 Å from their images", "formation energy, eV per atom": {"r²SCAN": -1.07, "PBEsol": -1.08, "RPBE": -1.0, "optB86b-vdW": -1.05}, "r²SCAN mean Bader charges, e": {"Zr": 1.65, "B": -0.83}, "r²SCAN chemical potentials, in eV from the pure elements'": {"Zr-rich": {"Zr": 0.0, "B": -1.6}, "B-rich": {"Zr": -3.2, "B": 0.0}}}, "values": {"migration barrier, eV": {"r²SCAN": 4.5, "PBEsol": 4.59, "RPBE": 4.27, "optB86b-vdW": 4.41}, "vacancy's formation energy, eV": {"against pure Zr": {"r²SCAN": 5.22, "PBEsol": 5.71, "RPBE": 5.01, "optB86b-vdW": 5.39}, "Zr-rich": {"r²SCAN": 5.22, "PBEsol": 5.71, "RPBE": 5.01, "optB86b-vdW": 5.39}, "B-rich": {"r²SCAN": 2.02, "PBEsol": 2.47, "RPBE": 2.02, "optB86b-vdW": 2.24}}, "activation energy with equilibrium vacancies, eV": {"Zr-rich": {"r²SCAN": 8.83, "PBEsol": 9.67, "RPBE": 8.74, "optB86b-vdW": 9.22}, "B-rich": {"r²SCAN": 5.63, "PBEsol": 6.43, "RPBE": 5.75, "optB86b-vdW": 6.06}}, "binding energy of the lowest pair, eV": {"r²SCAN": 0.9, "PBEsol": 0.63, "RPBE": 0.54, "optB86b-vdW": 0.58}, "activation energy at a fixed concentration of vacancies, eV": {"r²SCAN": 3.61, "PBEsol": 3.96, "RPBE": 3.73, "optB86b-vdW": 3.83}, "r²SCAN binding energy of a pair 5.49 Å apart, partly with the quicker settings, eV": -0.14, "the path's highest hop that moves the guest": {"in which": "an atom of Zr moves 3.09 Å and the guest moves 1.58 Å", "its top over the lowest pair, eV": {"r²SCAN": 4.5, "PBEsol": 4.59, "RPBE": 4.27, "optB86b-vdW": 4.41}}, "directions": "That barrier is for travel within the (0 0 1) plane or any equivalent. A vacancy that goes further than 5.8 Å from the guest wasn't tried, and might open more directions at that barrier.", "migration barrier in all three dimensions (an upper bound), eV": {"r²SCAN": 8.45, "PBEsol": 8.46, "RPBE": 8.02, "optB86b-vdW": 8.31}, "agreement": "r²SCAN, PBEsol, RPBE and optB86b-vdW put the migration barrier from 4.27 to 4.59 eV, a spread of 7% of r²SCAN's value."}, "rates": {"about": "Each is log₁₀ of a rate in s⁻¹, as ν exp(−E/kT) with that functional's energy. ν is 4.5 THz, the frequency in a sine-shaped well of the limiting hop's r²SCAN height, length and mass. That leaves out the entropy and the number of equivalent hops, which can add two or more decades, and an error of 0.1 eV is 0.75 decades at 400 °C.", "one pair's passages over the highest saddle": {"100 °C": {"r²SCAN": -48.2, "PBEsol": -49.3, "RPBE": -45.0, "optB86b-vdW": -46.8}, "400 °C": {"r²SCAN": -21.1, "PBEsol": -21.7, "RPBE": -19.3, "optB86b-vdW": -20.3}, "800 °C": {"r²SCAN": -8.5, "PBEsol": -8.9, "RPBE": -7.4, "optB86b-vdW": -8.0}}}, "the lowest form, in r²SCAN": {"form": "The guest lies off the sites, 1.58 Å from the nearest. Empty sites: Zr (1.6 Å from the guest), Zr (1.6 Å from the guest).", "guest's nearest atoms' distances, Å": {"B": [2.08, 2.08, 2.08, 2.08], "Zr": [2.7, 2.7]}, "guest's Bader charge, e": 0.35, "guest's Bader volume, Å³": 15.2, "guest's moment, μB": 0.0, "relaxation volume, Å³": -2.2, "atoms around the guest (x y z from it, Å)": "B -0.82 -0.46 1.86; B 0.81 0.48 -1.86; B -0.82 -0.47 -1.86; B 0.81 0.48 1.86; Zr -2.34 -1.34 0.00; Zr 2.33 1.35 0.00; B -0.78 -2.29 1.80; B -0.78 -2.29 -1.80; B 2.37 -0.47 1.80; B 2.37 -0.47 -1.80; B 0.77 2.30 -1.80; B 0.77 2.30 1.80; B -2.38 0.48 -1.80; B -2.38 0.48 1.80"}, "the highest saddle, in r²SCAN": {"on a hop in which": "an atom of Zr moves 3.09 Å and the guest moves 1.58 Å", "guest's nearest atoms' distances, Å": {"B": [2.29, 2.29, 2.45, 2.45, 2.47, 2.47, 2.79, 2.79, 2.81, 2.81], "Zr": [2.6, 2.76, 2.78]}, "guest's Bader charge, e": 0.21, "guest's Bader volume, Å³": 13.4, "guest's moment, μB": 0.0, "relaxation volume, Å³": 2.0, "atoms around the guest (x y z from it, Å)": "B -0.02 1.36 -1.84; B -0.02 1.36 1.84; B 1.56 0.43 -1.84; B 1.56 0.43 1.84; B -1.60 0.42 -1.84; B -1.59 0.42 1.84; Zr -0.02 -2.60 0.00; Zr 1.57 2.27 0.00; Zr -1.60 2.27 0.00; B 1.53 -1.44 -1.83; B 1.53 -1.44 1.84; B -1.56 -1.44 -1.84; B -1.56 -1.44 1.84; Zr 3.05 -0.54 0.00; Zr -3.07 -0.54 0.00; B -0.02 -2.31 -2.15; B -0.02 -2.31 2.15"}, "path": {"about": "Energies here are r²SCAN's with the quicker settings, over form A, which is the lowest with the final ones. These hops can be repeated without end, and each round advances the guest by 1.58 Å along [1 1 0] on average.", "forms": {"A": {"energy, eV": 0.0, "form": "The guest lies off the sites, 1.58 Å from the nearest. Empty sites: Zr (1.6 Å from the guest), Zr (1.6 Å from the guest)."}}, "hops": [{"from": "A", "to": "A", "in which": "an atom of Zr moves 3.09 Å and the guest moves 1.58 Å", "top, eV": 4.44}]}, "run_times": ["r²SCAN relaxation of the perfect supercell, in our DFT code (192 atoms): 78 s on 16 vCPUs (AMD EPYC).", "r²SCAN single points at the full cutoff, on the fine mesh with a search for lower electronic states, and on the coarse mesh, in our DFT code, 2 runs (191 to 192 atoms): 706 to 953 s each on 16 vCPUs (AMD EPYC, Intel Xeon).", "single points in PBEsol, RPBE, optB86b-vdW, in our DFT code, 2 runs (191 to 192 atoms): 275 to 293 s each on 8 vCPUs (AMD EPYC, Intel Xeon).", "relaxations of a reference crystal or molecule in each functional, in our DFT code, 8 runs (2 to 36 atoms): 6 to 49 s each on 8 vCPUs (AMD EPYC).", "a search for forms and paths with the learned potential PET-OMat-S 1.0, which only proposes structures (191 atoms): 2,752 s on 8 vCPUs (AMD EPYC).", "a stretch of the search for the lowest path, which is many r²SCAN relaxations and elastic bands, in our DFT code (191 atoms): 663 s on one H100.", "r²SCAN single points at the full cutoff, on the fine mesh with a search for lower electronic states, and on the coarse mesh, in our DFT code, 4 runs (191 to 192 atoms): 31 to 34 s each on one H100.", "single points in PBEsol, RPBE, optB86b-vdW, in our DFT code, 2 runs (191 to 192 atoms): 10 to 19 s each on one H100.", "a search for single sites' forms with the learned potential PET-OMat-S 1.0, which only proposes structures, 2 runs (191 to 192 atoms): 119 to 496 s each on 4 vCPUs (AMD EPYC, Intel Xeon).", "r²SCAN relaxations of one site, in our DFT code, 2 runs (191 to 192 atoms): 77 to 132 s each on 8 vCPUs (AMD EPYC, Intel Xeon 6975P-C)."]}